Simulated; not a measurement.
{"material": "amorphous Si₅₁B₂₇Ca₂₂ oxide", "nominal_atomic_percent": {"B": 10.21, "Ca": 8.32, "O": 62.19, "Si": 19.28}, "how_its_cells_were_made": "The learned potential PET-MAD-S 1.6 cooled 6 melts of about 98 atoms (starting temperature 3900 to 4300 K) at 110 to 120 K/ps, with its pressure corrected to DFT's, to 45% of their starting temperature, and then to 300 K in a few ps. VASP, in r²SCAN+rVV10 without spin, then relaxed each glass's atoms and volume at 0 K. Springs kept the hot anions from pairing. So fast a quench leaves more disorder than a real glass has, and the composition may really crystallise or unmix.", "caution": "Some of these results are doubtful; see the notes after them.", "cell": "Number 6 of 6. One cell's values scatter about the glass's.", "atoms_in_the_cell": {"B": 10, "Ca": 8, "O": 61, "Si": 19}, "structure": {"method": "A learned potential's quench, last relaxed in r²SCAN+rVV10 by our DFT code.", "cubic_cell_side_angstrom": 10.859, "positions_angstrom": {"B": [[0.45, 0.58, 3.74], [4.33, 4.18, 0.34], [8.33, 8.3, 9.92], [0.5, 5.36, 3.2], [1.08, 2.19, 8.54], [6.03, 0.25, 2.89], [4.9, 4.0, 7.59], [4.05, 10.56, 6.22], [9.48, 1.99, 8.51], [5.68, 4.08, 4.07]], "Ca": [[10.1, 6.89, 1.33], [4.25, 1.35, 9.87], [5.63, 9.64, 8.69], [2.63, 5.15, 5.7], [2.84, 3.03, 2.99], [3.53, 6.5, 2.84], [5.54, 7.78, 5.69], [10.86, 2.66, 5.44]], "O": [[3.24, 10.36, 8.73], [6.82, 0.93, 1.96], [8.42, 6.66, 3.15], [2.9, 10.09, 5.59], [6.73, 4.63, 3.34], [6.81, 6.27, 1.26], [7.29, 5.39, 9.19], [0.53, 0.66, 0.39], [8.41, 1.78, 3.85], [8.83, 9.36, 9.27], [4.07, 1.06, 6.51], [2.45, 2.81, 5.16], [9.19, 6.43, 5.78], [5.23, 6.7, 9.96], [9.26, 0.07, 1.82], [4.97, 5.38, 7.69], [1.72, 4.94, 3.45], [9.46, 4.8, 10.82], [9.07, 7.14, 10.07], [9.54, 0.69, 8.14], [1.95, 2.08, 9.58], [0.01, 6.58, 3.67], [6.33, 0.32, 4.22], [4.92, 8.07, 1.28], [7.42, 1.44, 6.36], [9.74, 5.46, 8.18], [9.41, 8.69, 4.32], [10.66, 2.64, 8.77], [0.53, 4.89, 6.2], [3.96, 4.7, 1.43], [0.59, 9.82, 8.6], [6.43, 7.55, 7.78], [2.77, 9.41, 1.39], [2.4, 8.22, 7.43], [3.63, 3.5, 7.35], [0.62, 1.84, 3.4], [10.72, 0.2, 4.98], [1.58, 6.97, 1.41], [4.92, 10.39, 2.57], [8.29, 2.61, 8.62], [4.46, 4.63, 4.22], [0.64, 3.23, 0.66], [1.52, 1.91, 7.28], [4.94, 10.31, 10.78], [8.93, 2.64, 1.4], [9.07, 3.77, 6.12], [5.95, 2.82, 4.59], [0.14, 9.01, 0.83], [0.7, 10.37, 2.89], [7.11, 8.41, 10.55], [2.91, 1.82, 1.06], [6.2, 0.93, 8.71], [10.38, 4.75, 2.35], [9.61, 9.42, 6.76], [5.06, 9.75, 6.51], [3.24, 7.39, 5.1], [5.82, 7.11, 3.62], [0.85, 8.58, 5.38], [2.09, 8.26, 9.99], [6.03, 3.3, 7.55], [4.71, 3.62, 10.15]], "Si": [[4.38, 9.65, 1.22], [8.86, 5.57, 9.49], [1.53, 1.93, 0.31], [6.03, 6.25, 8.59], [1.73, 8.37, 0.69], [6.95, 2.0, 7.83], [8.37, 1.37, 2.26], [10.05, 3.76, 1.09], [10.79, 10.5, 1.48], [9.84, 5.08, 6.57], [6.02, 7.35, 0.35], [6.87, 6.18, 2.9], [10.39, 9.49, 5.35], [2.4, 8.55, 5.84], [2.97, 2.23, 6.52], [7.06, 1.67, 4.81], [9.46, 7.06, 4.34], [9.91, 10.0, 8.22], [2.13, 9.24, 8.69]]}}, "density": {"method": "The volume that VASP's r²SCAN+rVV10 gave after the learned potential's quench.", "known_error": "It was 4% from the measured density (root mean square) in 45 oxide glasses and dense films.", "g_per_cm3": 2.51}, "thermal_conductivity": {"method": "Calculated by the harmonic theory of Allen and Feldman, in r²SCAN+rVV10 without spin, by our plane-wave PAW DFT code. That relaxed the cell's atoms again at its volume, to 0.003 eV/Å, and found its force constants by perturbation theory, at 500 eV and Γ. They were interpolated to 4×4×4 wavevectors, with the long-ranged forces of the Born charges. A mode's diffusivity sums its couplings to the others by the heat flux, and we gave that sum's delta function a Gaussian's standard deviation of 1.5 meV, which is four spacings of the lower half of the modes. The modes have Bose–Einstein statistics, and the structure is frozen at every temperature. Anharmonicity, the long free paths of sound waves, any electrons' heat and a film's interfaces are left out.", "known_error": "It usually reads low, and it failed its check on films. For about 55 bulk oxide glasses at room temperature, it gave a median 0.8 of the measured value, and 0.65 to 1.1 for eight in ten. About a quarter of those were measured as diffusivities, which we multiplied by our own heat capacities. For 19 oxide and nitride films the median was 0.8 too, but that range was 0.5 to 1.6, and it predicted the changes between one laboratory's films no better than assuming none. In–Zn and In–Ga–Zn oxides read 0.45 to 0.75, and no oxide of Hf or Zr could be checked. Other temperatures are nearly unchecked, and the cold values can be much lower still, as Si₃N₄'s was at 100 K.", "at_300_k_w_per_m_k": 0.755, "along_x_y_and_z_at_300_k_w_per_m_k": [0.722, 0.716, 0.827], "by_temperature_w_per_m_k": {"100 K": 0.397, "150 K": 0.54, "200 K": 0.637, "250 K": 0.705, "300 K": 0.755, "400 K": 0.824, "500 K": 0.868, "600 K": 0.898}}, "dielectric_response": {"method": "Perturbation theory in r²SCAN+rVV10 by our DFT code, on a shifted 2×2×2 mesh, with the ions' part from the harmonic modes at Γ. One soft mode can dominate that part in a cell.", "known_error": "These weren't themselves checked against measurements. In 356 oxide cells both constants were a median 2% above those of a method in VASP, whose static constant erred by about 25% against measured oxides. That one was 1.6 to 1.8 times too high for five of nine films with much La or Zr, and only 0.4 to 0.6 of the four highest measured constants, those of Nb₂O₅, SrTa₂O₆, LaLuO₃ and a bismuth borate.", "electronic_dielectric_constant": 2.45, "static_dielectric_constant": 5.57, "mean_born_charges_e": {"B": 2.17, "Ca": 2.35, "O": -1.67, "Si": 3.22}}, "notes_on_the_results": {"caution": ["In this cell, as last relaxed in r²SCAN+rVV10 by our DFT code, boron has only two neighbours within 2 Å at 1 of 10 sites. The learned potential's fast quench often leaves such atoms, which a real glass needn't have. In r²SCAN+rVV10, cells with them typically have a harmonic mode at 1,800 to 2,100 cm⁻¹, which cells without them lack."]}, "run_times": ["r²SCAN+rVV10 relaxation, perturbation theory with a field and Allen–Feldman sums in our DFT code (98 atoms): 370 s on 16 vCPUs (AMD EPYC)."]}